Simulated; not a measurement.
{"formula": "WO2Cl2", "space_group": "Pmc2_1", "property": "point defect", "of": {"defect": "interstitial H"}, "method": {"name": "DD-RSH-CAM supercell at one k-point, with the atoms held where r²SCAN+rVV10 left them after a search in PBEsol, and corrected for its size", "program": "VASP 6.6.1, with our DFT code for the band gap and the permittivities, and pydefect 0.10.1 for the correction"}, "notes": ["Charges from +1 to −1 were calculated, in a supercell of 50 atoms whose images lie 10.9 Å apart. There, at one mean-value k-point, away from Γ, VASP relaxed twelve defect structures with PBEsol, and then, with r²SCAN+rVV10, the best at each charge that the defect held. A relaxation stops, often at its first step in the second functional, once it is predicted to gain under 4 meV more in the first or 8 meV in the second, and that gain is counted. One that runs out of steps may have up to 50 meV left. The size correction (after Kumagai and Oba) uses a static permittivity of 3.9 to 8.9 by axis.", "Only its likeliest places were calculated, so a lower one may have been missed. Only the nearest neighbours are listed, so longer bonds may be left out.", "The remaining notes are on the crystal's structure and ground state.", "The gap in r²SCAN+rVV10 is typically 20 to 30% too narrow, by our tests."], "caution": "Some of these results are doubtful; see the notes after them.", "structure": {"cell": {"a": 7.978, "b": 3.865, "c": 7.623}, "sites": [["W", "2a", 0, 0.0554, 0], ["O", "2a", 0, 0.0071, 0.2308], ["O", "2a", 0, 0.4925, 0.483], ["Cl", "4c", 0.2838, 0.0165, 0.4664]], "relaxed_in": "r²SCAN+rVV10", "starting_structure": "a calculated one from the Materials Project"}, "values": {"host_band_gap_eV": 4.64, "stable_charges": [1, 0], "further_charges_may_be_stable": true, "transition_levels": [{"charges": "+1/0", "above_valence_band_eV": 3.02, "below_conduction_band_eV": 1.61}]}, "ground_state": {"method": "r²SCAN+rVV10", "program": "our DFT code", "energy_above_hull_meV_per_atom": 17, "magnetic_order": "none"}, "notes_on_the_results": {"notes": ["VASP then ran DD-RSH-CAM on three of the defect's structures and on the perfect cell, with the atoms held. Those are the states that were stable in r²SCAN or might become so, and the hybrid hasn't tested any other charge. The valence-band top is the perfect cell's highest level, moved by r²SCAN's step from its k-point to the true top, and the gap of 4.6 eV is DD-RSH-CAM's by our DFT code. These values leave out spin–orbit coupling, which narrows the ground state's gap by 0.07 eV. DD-RSH-CAM's share of exact exchange falls from 100% at short range to 28% at long range, which is the inverse of the crystal's electronic permittivity, and is half way between at 0.4 Å. Where a band edge is made of d levels whose shell isn't full, DD-RSH-CAM's gap can be far too wide: by 1 to 3 eV in the monoxides from MnO to NiO (Liu et al., 2020, J. Phys.: Condens. Matter 32, 015502). In our tests it is 0.7 eV too wide in TiO₂, whose shell is empty, and in LiCoO₂, whose cobalt has no moment, it is 6.5 eV where HSE06 gives 4.2.", "As the Fermi level rises through the gap, the defect's charge goes from +1 to 0. (+1/0) lies 3.02 eV above the valence-band top and 1.61 eV below the conduction-band bottom. No negative state was found to be stable in the gap (but no starting structure put a second electron into the first one's distortion).", "Counting from the valence-band top, the study from r²SCAN+rVV10's energies, in HSE06's gap of 3.2 eV, has (+1/0) at 2.21 eV. That puts (+1/0) 0.99 eV below HSE06's conduction-band bottom. That study's energy at a charge of 0 isn't plain r²SCAN's, whose self-interaction tends to spread a carrier. The trapped electron's energy is taken from its orbital, as calculated in the same structure without that carrier.", "At a charge of +1, it has 1 O at 0.99 Å. At a charge of 0, with one unpaired electron and 65% of the atoms' spin on two W, it has 1 O at 0.98 Å.", "At a charge of 0, DD-RSH-CAM leaves a force of 2.1 eV/Å, net of any in the perfect cell, on an atom, so that state might gain up to some tenths of an eV by relaxing. With self-interaction taken out, the study in r²SCAN traps an electron 0.99 eV from the conduction-band bottom, at a charge of 0. Methods can differ by half an eV or more on such a carrier, even on one structure.", "In r²SCAN+rVV10 the lowest state at a charge of −1 came from the proton's own structure. From +1 to that state the H stays bonded to O, and the highest filled orbital then has its largest share, 18%, on one W.", "The remaining notes are on the crystal's structure and ground state.", "The crystal lies 17 meV per atom above another structure of this formula, one from our own calculations in space group Cc."], "on_the_method": {"known_error": "This sort of defect wasn't checked systematically, but donors' levels deeper than 0.1 eV were 0.4 eV from measured ones on average, and anion vacancies' 0.2 eV."}}, "run_times": {"this_property": ["Our DFT code, r²SCAN DFPT permittivity and Born charges with their ground state (10 atoms, 72 k-points, further k-points of its own for the field's response): 21 s on 16 vCPUs (AMD EPYC).", "Our DFT code, RPA@r²SCAN dielectric matrix at one q-point with its ground state (10 atoms, 2 k-points, 981 empty bands, 150 eV screening cutoff): 15 s on 16 vCPUs (AMD EPYC).", "Our DFT code, DD-RSH-CAM single point (10 atoms, 54 k-points): 45 s on 16 vCPUs (AMD EPYC).", "Our DFT code, DD-RSH-CAM's screened stand-in single point with band energies (10 atoms, 54 k-points, bands at 4 k-points): 2.4 min on 16 vCPUs (AMD EPYC).", "Our DFT code, r²SCAN single point, 2 runs (10 atoms): 11 s (40 k-points) and 18 s (160 k-points) on 4 vCPUs (AMD EPYC).", "Our DFT code, r²SCAN single point with band energies, 2 runs (10 atoms, 40 k-points): 12 s (bands at 20 k-points) and 24 s (bands at 69 k-points) on 4 vCPUs (AMD EPYC).", "Our DFT code, HSE06 single point with band energies (10 atoms, 54 k-points, bands at 4 k-points): 63 s on 16 vCPUs (AMD EPYC).", "Our DFT code, r²SCAN single point with band energies (10 atoms, 108 k-points, bands at 4 k-points): 10 s on 4 vCPUs (AMD EPYC).", "Our DFT code, r²SCAN DFPT Γ-point phonons, permittivity and Born charges with their ground state (10 atoms, 72 k-points, further k-points of its own for the field's response): 33 s on 16 vCPUs (AMD EPYC).", "pydefect, finite-size charge corrections, 18 runs: 2 to 3 s each on 4 vCPUs, summing to 45 s.", "Its runs, timed or not, include those on the perfect crystal, and the semilocal search for the defect's structures."]}}